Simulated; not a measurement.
{"formula": "KCoHfSe3", "space_group": "P2_1/m", "property": "orbital make-up of the electronic states", "method": {"name": "r²SCAN, with Löwdin's projections of the states", "program": "our DFT code", "known_error": "In our tests on 61 crystals, our DFT code and VASP agreed within 0.05 eV on a centre and 1 point on a share nine times in ten, but another choice of orbitals often changes a share by 10 to 60% of itself, and typically moves a centre by 0.1 eV, or by 0.3 for an early metal's d and 0.7 for a metal's p."}, "notes": ["Our DFT code projects the states on free atoms' orbitals, made orthogonal by Löwdin's method, and our own script averages over energy, so counts and shares are approximate.", "A shell's centre is the mean energy of the middle 80% of its filled states, over all its element's atoms, and its marks are the means around their 10% and 90% points. Its count includes its share of the bonds, so a formally empty shell has one too.", "Energies are from the valence-band top, and states are counted down to −12 eV, or −17 for K 3p, Hf 5d and Se 4p. A shell may have gaps between its marks, so its centre is a mean and needn't be a level. Weight in a distant band can pull a mark far out, and the centre too.", "The shares of the highest filled and the lowest empty state are means over any states that are degenerate with them. Those within 0.3 eV can differ, since a flatter band nearby can outweigh that state.", "The rest of the states lies in shells that aren't named, such as most elements' outer s, or in no orbital, as between the atoms. Most metals' empty p shells aren't projected on, so their neighbours' counts and shares take in part of that weight.", "These states are calculated without spin–orbit coupling, which would split Hf 5d and Se 4p.", "The remaining notes are on the crystal's structure and ground state.", "r²SCAN's large moments can open a gap in a chalcogenide or pnictide of Fe, Co or Ni that is really a metal, as FeSe is, though a real gap may also be over twice as wide.", "r²SCAN can choose the wrong magnetic order, or give one to a crystal that really has none."], "caution": "The crystal's structure or ground state is in some doubt; see the notes after the results.", "values": {"filled_shells": {"K 3p": {"electrons_per_atom": 6.0, "centre_eV": -14.63, "lower_mark_eV": -14.8, "upper_mark_eV": -14.3}, "Co 3d": {"electrons_per_atom": 7.7, "centre_eV": -2.12, "lower_mark_eV": -4.3, "upper_mark_eV": -0.6}, "Hf 5d": {"electrons_per_atom": 2.8, "centre_eV": null, "lower_mark_eV": null, "upper_mark_eV": -1.0}, "Se 4p": {"electrons_per_atom": 4.8, "centre_eV": -3.38, "lower_mark_eV": -5.2, "upper_mark_eV": -1.4}}, "shares_within_0.3_eV_of_the_valence_band_top_percent": {"Co 3d": 53, "Se 4p": 30, "Hf 5d": 12, "the rest": 5}, "shares_within_0.3_eV_of_the_conduction_band_bottom_percent": {"Hf 5d": 70, "Se 4p": 11, "Co 3d": 8, "the rest": 11}, "shares_of_the_highest_filled_state_percent": {"Co 3d": 42, "Se 4p": 41, "Hf 5d": 12, "the rest": 4}, "shares_of_the_lowest_empty_state_percent": {"Hf 5d": 74, "Se 4p": 8, "Co 3d": 5, "the rest": 12}}, "structure": {"cell": {"a": 8.768, "b": 3.83, "c": 9.566, "beta": 112.06}, "sites": [["K", "2e", 0.2268, 0.25, 0.251], ["Co", "2e", 0.081, 0.25, 0.602], ["Hf", "2e", 0.6912, 0.25, 0.1674], ["Se", "2e", 0.1112, 0.25, 0.8636], ["Se", "2e", 0.536, 0.25, 0.8553], ["Se", "2e", 0.7778, 0.25, 0.4605]], "relaxed_in": "r²SCAN", "starting_structure": "a calculated one from the Alexandria database"}, "ground_state": {"method": "r²SCAN", "program": "our DFT code", "energy_above_hull_meV_per_atom": 0, "magnetic_order": "antiferromagnetic"}, "notes_on_the_results": {"notes": ["Part of Hf 5d lies far down, among the s bands, which pull its lower mark down to −10.6 eV, and can pull its centre too, which comes out at −3.76 eV, so neither is given as a value.", "The highest energy at which K 3p holds most of the states is −14.49 eV, and the next band begins 0.05 eV above that.", "The remaining notes are on the crystal's structure and ground state.", "Against the structure on which the magnetic orders were first compared, the lowest one's relaxation strains the crystal by up to 1.2% and shifts atoms by up to 0.14 Å."]}, "run_times": {"this_property": ["Our DFT code, r²SCAN single point with density of states (12 atoms, 128 k-points, 735-point k-mesh for the density of states, spin-polarised): 5.0 min on 16 vCPUs (Intel Xeon)."]}}